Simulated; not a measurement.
{"formula": "CsAu3Te2", "space_group": "P-3m1", "property": "effective masses", "method": {"name": "r²SCAN+rVV10 without spin–orbit coupling or phonons, as the bare bands' conductivity masses, averaged over each edge's carriers at 300 K", "program": "The DFT code and BoltzTraP2 26.3.1", "known_error": "In our tests against HSE06 with spin–orbit coupling, r²SCAN's mean masses were 8% off for the electrons of 12 semiconductors and 13% off for the holes of nine, which were mostly too light."}, "notes": ["A carrier's mass is the harmonic mean over directions.", "The distance to the next band is the least at one k-point, among the states within 0.1 eV of the edge.", "Spin–orbit coupling on its heavy atoms can change the masses markedly.", "Spin–orbit coupling splits a degenerate valence top, and can make the holes' density-of-states mass lighter.", "Coordinates of k are in the reciprocal axes of the conventional cell.", "The remaining notes are on the crystal's structure and ground state.", "The gap in r²SCAN+rVV10 is typically 20 to 30% too narrow, by our tests.", "With spin–orbit coupling a gap in r²SCAN+rVV10 is usually too narrow, so it needn't be nearer the real one than the gap without."], "caution": "Some of these results are doubtful; see the notes after them.", "structure": {"cell": {"a": 6.63, "c": 5.242}, "sites": [["Cs", "1a", 0, 0, 0], ["Au", "3f", 0.5, 0, 0.5], ["Te", "2d", "1/3", "2/3", 0.1629]], "relaxed_in": "r²SCAN+rVV10", "starting_structure": "a calculated one from the Alexandria database"}, "values": {"electron_mass_mₑ": 0.28, "electron_masses_by_direction_mₑ": {"in the ab plane": 0.32, "along c": 0.22}, "electron_density_of_states_mass_mₑ": 0.61, "effective_density_of_conduction_states_at_300_K_per_cm3": 1.2e+19, "conduction_bottom_at": "M", "distance_to_the_next_conduction_band_eV": 0.88, "hole_mass_mₑ": 1.1, "hole_masses_by_direction_mₑ": {"in the ab plane": 1.3, "along c": 0.87}, "hole_density_of_states_mass_mₑ": 4.0, "effective_density_of_valence_states_at_300_K_per_cm3": 2e+20, "valence_top_at": "A", "distance_to_the_next_valence_band_eV": 0.0}, "ground_state": {"method": "r²SCAN+rVV10", "program": "dft", "energy_above_hull_meV_per_atom": 42, "magnetic_order": "none"}, "notes_on_the_results": {"notes": ["Two bands meet at the valence top, to within 5 meV.", "HSE06 puts the valence top near k = (0.13, 0, 0.39), so the holes' masses may differ from these."]}, "run_times": {"this_property": ["r²SCAN+rVV10 single point with band energies, 2 runs (6 atoms, 60 k-points): 6 s (bands at 1 k-point) and 12 s (bands at 51 k-points) on 4 vCPUs.", "r²SCAN+rVV10 single point with band energies, 5 runs (6 atoms, 60 k-points): from 4 s (bands at 262 k-points) to 11 s (bands at 320 k-points) on 16 vCPUs, summing to 35 s.", "BoltzTraP2, band interpolation and Boltzmann transport (6 atoms, 4 bands, 702 irreducible k-points): 31 s on 4 vCPUs (AMD EPYC).", "Together these used 13 vCPU-minutes."]}}